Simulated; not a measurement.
{"formula": "EuNi2B2C", "space_group": "I4/mmm", "property": "magnetic ground state among collinear orders", "method": {"name": "r²SCAN", "program": "dft", "known_error": "On compounds whose moments are Eu's in our tests, it told rightly whether a magnet has a net moment or is an antiferromagnet in 40 of 65, gave a net moment to 25 of the 51 antiferromagnets, and gave moments to all 6 that have no magnetic order. Its competing phases and elements may have used any of our builds. Put on one zero, their energies agreed within 0.13 meV per atom in nine of ten, but about one magnetic run in fifty ended in another state."}, "notes": ["The moments are spins alone, and a site's is that within a sphere whose radius is about 0.4 of its atom's shortest bond.", "r²SCAN puts Eu's filled 4f levels too high, which narrows the gap of a compound of divalent Eu or closes it, and its volume can be 5% too small. It also binds trivalent Eu too weakly, by about 0.6 eV for each Eu atom beyond its usual error, in our test against measurement.", "r²SCAN can choose the wrong magnetic order in a metal."], "caution": "Some of these results are doubtful; see the notes after them.", "values": {"magnetic_order": "antiferromagnetic", "kind_of_order_is_decided_in_this_method": false, "net_moment_μB_per_formula_unit": 0.0, "site_moments_μB": {"Eu": [6.46, -6.46]}, "list_of_orders": [{"order": "the ground state's order (spins opposed in half of the Eu–Eu pairs at 3.65 Å and half at 5.63 Å)", "energy_meV_per_magnetic_atom": -3.3}, {"order": "parallel spins", "energy_meV_per_magnetic_atom": 0}, {"order": "spins opposed in none of the Eu–Eu pairs at 3.65 Å and all at 5.63 Å", "energy_meV_per_magnetic_atom": 9.3}, {"order": "spins opposed in all of the Eu–Eu pairs at 3.65 Å and half at 5.63 Å", "energy_meV_per_magnetic_atom": 14.9}]}, "structure": {"cell": {"a": 3.652, "c": 10.009}, "sites": [["Eu", "2a", 0, 0, 0], ["Ni", "4d", 0, 0.5, 0.25], ["B", "4e", 0, 0, 0.3518], ["C", "2b", 0, 0, 0.5]], "relaxed_in": "r²SCAN", "starting_structure": "a calculated one from the Materials Project"}, "ground_state": {"method": "r²SCAN", "program": "dft", "energy_above_hull_meV_per_atom": 0}, "notes_on_the_results": {"notes": ["By their coarse meshes of k-points, the list's energies can be several meV off.", "The magnetic order is undecided, since the lowest states are too close to rank with confidence. One of them has a net moment of 6.9 μB per formula unit, and the values are for another. Spins are opposed in half of the Eu–Eu pairs at 3.65 Å and in all at 5.16 Å. The spins form alternating (101) layers, 3.4 Å apart.", "This is the lowest state found from four collinear starts. The list's distances and energies, per Eu, are from rougher runs with fewer k-points, on the structure relaxed from parallel spins. With the two compared states relaxed and with the full k-points, this state lies 2.7 meV per Eu below parallel spins."]}}